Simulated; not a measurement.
{"formula": "CaMg3In9", "space_group": "C2/m", "property": "orbital make-up of the electronic states", "method": {"name": "r²SCAN, with Löwdin's projections of the states", "program": "our DFT code", "known_error": "In our tests on 61 crystals, our DFT code and VASP agreed within 0.05 eV on a centre and 1 point on a share nine times in ten, but another choice of orbitals often changes a share by 10 to 60% of itself, and typically moves a centre by 0.1 eV, or by 0.3 for an early metal's d and 0.7 for a metal's p."}, "notes": ["Our DFT code projects the states on free atoms' orbitals, made orthogonal by Löwdin's method, and our own script averages over energy, so counts and shares are approximate.", "A shell's centre is the mean energy of the middle 80% of its filled states, over all its element's atoms, and its marks are the means around their 10% and 90% points. Its count includes its share of the bonds, so a formally empty shell has one too.", "Energies are from the Fermi level, and states are counted down to −17 eV. A shell may have gaps between its marks, so its centre is a mean and needn't be a level. Weight in a distant band can pull a mark far out, and the centre too.", "Densities of states are of both spins, and are converged to about 5%, except beside narrow peaks and in dips. Those at the Fermi level are averaged over about 0.1 eV, so beside a steep edge they take in its tail.", "The rest of the states lies in shells that aren't named, such as most elements' outer s, or in no orbital, as between the atoms. Most metals' empty p shells aren't projected on, so their neighbours' counts and shares take in part of that weight.", "The empty d shell of Ca is projected on for the shares, and not for the counts.", "The d shell of Ca is wide enough to take in part of the neighbours' states, so its weight at the Fermi level can be too high.", "These states are calculated without spin–orbit coupling, which would split In 5p."], "values": {"filled_shells": {"In 5s": {"electrons_per_atom": 1.4, "centre_eV": -5.08, "lower_mark_eV": -8.5, "upper_mark_eV": -1.1}, "In 5p": {"electrons_per_atom": 2.2, "centre_eV": -3.24, "lower_mark_eV": -7.3, "upper_mark_eV": -0.6}}, "states_at_the_fermi_level_per_eV_per_atom": 0.39, "mean_states_per_eV_per_atom_in_ranges_from_the_fermi_level": {"−1.5 to 0 eV": 0.38, "−0.3 to 0 eV": 0.4, "0 to 0.3 eV": 0.42, "0 to 1.5 eV": 0.47}, "shares_at_the_fermi_level_percent": {"In 5p": 58, "In 5s": 23, "Ca 3d": 6, "the rest": 12}, "states_at_the_fermi_level_per_eV_per_atom_of_its_element": {"Ca 3d": 0.29, "In 5s": 0.13, "In 5p": 0.33}}, "structure": {"cell": {"a": 6.186, "b": 14.92, "c": 7.747, "beta": 112.42}, "sites": [["Ca", "2a", 0, 0, 0], ["Mg", "2d", 0, 0.5, 0.5], ["Mg", "4e", 0.25, 0.25, 0], ["In", "2c", 0, 0, 0.5], ["In", "8j", 0.0971, 0.3916, 0.2141], ["In", "8j", 0.174, 0.1749, 0.3451]], "relaxed_in": "r²SCAN", "starting_structure": "a calculated one from the Alexandria database"}, "ground_state": {"method": "r²SCAN", "program": "our DFT code", "energy_above_hull_meV_per_atom": 72, "magnetic_order": "none"}, "notes_on_the_results": {"notes": ["Within 1.5 eV of the Fermi level the density of states, per eV and atom and averaged over about 0.1 eV, is highest (0.56) at +1.45 eV. Within 1.5 eV of the Fermi level it is lowest (0.37) at −0.85 eV."]}, "run_times": {"this_property": ["Our DFT code, r²SCAN single point with density of states, 2 runs (13 atoms, 245 k-points, 1,296-point k-mesh for the density of states): 74 s to 2.1 min each on 16 vCPUs (Intel Xeon).", "Of these, the runs added for the analysis of the shells (methods run: r²SCAN) used 20 vCPU-minutes.", "Of these, the runs added for the analysis of the Fermi level (methods run: r²SCAN) used 34 vCPU-minutes.", "A calculation may also rest on runs that weren't added for it."]}}